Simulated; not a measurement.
{"formula": "Eu2OI2", "space_group": "Ibam", "property": "orbital make-up of the electronic states", "method": {"name": "r²SCAN+rVV10, with Löwdin's projections of the states", "program": "our DFT code", "known_error": "In our tests on 61 crystals, our DFT code and VASP agreed within 0.05 eV on a centre and 1 point on a share nine times in ten, but another choice of orbitals often changes a share by 10 to 60% of itself, and typically moves a centre by 0.1 eV, or by 0.3 for an early metal's d and 0.7 for a metal's p."}, "notes": ["Our DFT code projects the states on free atoms' orbitals, made orthogonal by Löwdin's method, and our own script averages over energy, so counts and shares are approximate.", "A shell's centre is the mean energy of the middle 80% of its filled states, over all its element's atoms, and its marks are the means around their 10% and 90% points. Its count includes its share of the bonds, so a formally empty shell has one too.", "What a shell has below the lowest energy that is counted, as in the 2s bands of N, O and F, is left out, so its count can be short.", "Energies are from the Fermi level, and states are counted down to −12 eV. A shell may have gaps between its marks, so its centre is a mean and needn't be a level. Weight in a distant band can pull a mark far out, and the centre too.", "Densities of states are of both spins, and are converged to about 5%, except beside narrow peaks and in dips. Those at the Fermi level are averaged over about 0.1 eV, so beside a steep edge they take in its tail.", "The rest of the states lies in shells that aren't named, such as most elements' outer s, or in no orbital, as between the atoms. Most metals' empty p shells aren't projected on, so their neighbours' counts and shares take in part of that weight.", "The d shell of Eu is wide enough to take in part of the neighbours' states, so its weight in the filled states and at the Fermi level can be too high.", "These states are calculated without spin–orbit coupling, which would split Eu 4f and I 5p.", "The remaining notes are on the crystal's structure and ground state.", "r²SCAN can make the volume of a compound of divalent Eu 5% too small."], "caution": "The crystal's structure or ground state is in some doubt; see the notes after the results.", "values": {"filled_shells": {"Eu 5d": {"electrons_per_atom": 1.0, "centre_eV": -4.92, "lower_mark_eV": -6.0, "upper_mark_eV": -2.5}, "Eu 4f": {"electrons_per_atom": 6.9, "centre_eV": -0.29, "lower_mark_eV": -0.4, "upper_mark_eV": -0.1}, "O 2p": {"electrons_per_atom": 4.8, "centre_eV": -4.54, "lower_mark_eV": -5.5, "upper_mark_eV": -3.7}, "I 5p": {"electrons_per_atom": 5.2, "centre_eV": -4.84, "lower_mark_eV": -6.0, "upper_mark_eV": -3.7}}, "states_at_the_fermi_level_per_eV_per_atom": null, "mean_states_per_eV_per_atom_in_ranges_from_the_fermi_level": {"−1.5 to 0 eV": 1.87, "−0.3 to 0 eV": null, "0 to 0.3 eV": 0.028, "0 to 1.5 eV": 0.24}, "shares_at_the_fermi_level_percent": {"Eu 4f": 92, "Eu 5d": 3, "O 2p": 2, "I 5p": 1, "the rest": 1}, "states_at_the_fermi_level_per_eV_per_atom_of_its_element": null}, "structure": {"cell": {"a": 7.29, "b": 12.786, "c": 6.369}, "sites": [["Eu", "8j", 0.1755, 0.0909, 0], ["O", "4a", 0, 0, 0.25], ["I", "8j", 0.1512, 0.3502, 0]], "relaxed_in": "r²SCAN+rVV10", "starting_structure": "a calculated one from the Materials Project"}, "ground_state": {"method": "r²SCAN+rVV10", "program": "our DFT code", "energy_above_hull_meV_per_atom": 1, "magnetic_order": "ferromagnetic", "kind_of_order_is_decided_in_this_method": false}, "notes_on_the_results": {"notes": ["No value is given for the states at the Fermi level, since the states vary too steeply with energy there for an average to describe them.", "No mean is given from −0.3 to 0 eV, since so many states lie near the range's far end that the table's steps of 0.05 eV, with a slight error in the Fermi level, could change it by over a tenth.", "Within 1.5 eV of the Fermi level the density of states, per eV and atom and averaged over about 0.1 eV, is highest (10.90) at −0.30 eV. It stays above half of that from −0.42 to −0.18 eV. Unaveraged, it is under 0.002, as in a gap or a very light band, from about −3.28 to −0.48 eV.", "The remaining notes are on the crystal's structure and ground state.", "The magnetic order is undecided, since the lowest states are too close to rank with confidence.", "r²SCAN puts europium's filled 4f states too high, which often closes a gap, and then makes its magnetic order unreliable. In that functional the crystal's electrons nearly fill whole bands, so the real one may well be a semiconductor.", "r²SCAN+rVV10 can choose the wrong magnetic order in a metal."]}, "run_times": {"this_property": ["Our DFT code, r²SCAN+rVV10 single point with density of states (10 atoms, 6×6×6 k-mesh, 12×12×12 k-mesh for the density of states, spin-polarised): 1.7 min on 16 vCPUs (AMD EPYC)."]}}